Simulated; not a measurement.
{"formula": "BiSnF7", "space_group": "P2_1/c", "property": "refractive index and optical absorption", "method": {"name": "r²SCAN by independent particles, moved to HSE06's gap, without excitons, local fields, phonons or spin–orbit coupling", "program": "dft", "known_error": "In our tests on 54 crystals with direct gaps over 1.2 eV, it missed the refractive index measured below the gap by 3% on average, while Abbe numbers were about a quarter too high, and absorption near the edge was often only half the measured."}, "notes": ["If p, d or f levels of Bi form a band edge, spin–orbit coupling mixes them, which can brighten a weak or forbidden transition, though not one that parity forbids, and can shrink the spread between polarisations.", "The onsets share the error of HSE06's gap. In our tests on 56 compounds of Tl, Pb or Bi, HSE06 without spin–orbit coupling missed the measured gap by 0.5 eV on average, and was usually too wide.", "The remaining notes are on the crystal's structure and ground state.", "Without spin–orbit coupling, the gap in r²SCAN of a compound of Pb, Bi or Po can be far wider than the real one, as it is in PbTe and Bi₂Te₃.", "With spin–orbit coupling a gap in r²SCAN is usually too narrow, so it needn't be nearer the real one than the gap without."], "caution": "Some of these results are doubtful; see the notes after them.", "values": {"refractive_index_at_long_wavelengths": 1.59, "electronic_permittivity": 2.52, "refractive_index_at_589_nm": 1.61, "refractive_index_at_589_nm_by_polarisation": {"perpendicular to the ab plane": 1.6, "along b": 1.6, "along a": 1.62}, "birefringence_at_long_wavelengths": 0.013, "birefringence_at_589_nm": 0.014, "abbe_number": 44, "onset_of_direct_absorption_at_1_per_μm_eV": 5.8, "onset_above_band_gap_eV": 0.32, "onset_of_direct_absorption_at_10_per_μm_eV": 6.39, "direct_absorption_at_589_nm_per_μm": 0, "efficiency_of_an_ideal_solar_cell_0.5_μm_thick_by_direct_absorption_percent": 0.0}, "structure": {"cell": {"a": 9.154, "b": 5.619, "c": 12.293, "beta": 118.03}, "sites": [["Bi", "4e", 0.1849, 0.24, 0.2628], ["Sn", "4e", 0.2719, 0.7429, 0.0413], ["F", "4e", 0.0273, 0.7424, 0.9449], ["F", "4e", 0.0329, 0.5982, 0.7303], ["F", "4e", 0.2517, 0.5571, 0.1703], ["F", "4e", 0.2696, 0.0305, 0.1321], ["F", "4e", 0.2725, 0.0578, 0.457], ["F", "4e", 0.2887, 0.5628, 0.4143], ["F", "4e", 0.4867, 0.2222, 0.3636]], "relaxed_in": "r²SCAN", "starting_structure": "a guess, made by putting other elements into another crystal's structure, and relaxing or resizing it with learned potentials"}, "ground_state": {"method": "r²SCAN", "program": "dft", "energy_above_hull_meV_per_atom": 0, "magnetic_order": "none"}, "notes_on_the_results": {"notes": ["Every transition is moved up by 0.85 eV, which makes the least direct gap 5.48 eV, as in HSE06. That is also its band gap.", "The transition across r²SCAN's least direct gap, at Γ, is forbidden or nearly so: its Kane energy 2|p|²/m is under 0.01 eV. The first transition at that point whose mean Kane energy is 1 eV or more lies 0.77 eV higher.", "Direct absorption that is under 1 per μm, but can still matter in a thick piece, begins at the least direct gap of 5.48 eV.", "Some polarisation reaches 1 per μm at 5.77 eV, and at 6.15 eV all of them do, a spread of 0.38 eV. The first polarisation lies at 4° from a and the last along b, 90° apart.", "Up to 12 eV, the mean ε₂, smoothed by 0.1 eV, has peaks of 2.5 at 6.8 eV, 2.6 at 8.3 eV and 2.5 at 10.3 eV.", "Spin–orbit coupling, which is left out, narrows the least direct gap by 0.47 eV, and may move the onsets by as much.", "The remaining notes are on the crystal's structure and ground state.", "The ground state's band edges weren't searched for again with spin–orbit coupling, so its gap with that may be too wide."]}, "run_times": {"this_property": ["HSE06 single point with band energies (36 atoms, 12 k-points, bands at 5 k-points): 31 s on 16 vCPUs (AMD EPYC).", "r²SCAN single point with independent-particle optics (36 atoms, 36 k-points, 18-point k-mesh for the optics, 271 bands, k·p interpolation between the k-points): 49 s on 16 vCPUs (AMD EPYC).", "r²SCAN single point with independent-particle optics (36 atoms, 36 k-points, 1 k-point for the optics, 71 empty bands): 24 s on 16 vCPUs (Intel Xeon).", "Together these used 28 vCPU-minutes."]}}